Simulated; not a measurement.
{"formula": "TaV2PtN", "space_group": "P4/mmm", "property": "magnetic ground state among collinear orders", "method": {"name": "r²SCAN", "program": "dft", "known_error": "On metals of V to Ni other than oxides and halides in our tests, it told rightly whether a magnet has a net moment or is an antiferromagnet in 82 of 96, made strong magnets' net moments 14% too large on average, and gave moments to 13 of 22 that have no magnetic order. Its competing phases and elements may have used any of our builds. Put on one zero, their energies agreed within 0.13 meV per atom in nine of ten, but about one magnetic run in fifty ended in another state."}, "notes": ["The moments are spins alone, and a site's is that within a sphere whose radius is about 0.4 of its atom's shortest bond.", "The values with spin–orbit coupling rest on a further run, with no atom moved and the spins started along c. All the others leave it out.", "Plain r²SCAN's moments in the antiferromagnetic metals that we tested were about right where the measured ones are large, but 1 to 2 μB too high where those are about 2 μB or less. Plain r²SCAN also gives moments, small or large, to many metals that have no magnetic order."], "caution": "Some of these results are doubtful; see the notes after them.", "values": {"magnetic_order": "antiferromagnetic", "kind_of_order_is_decided_in_this_method": true, "net_moment_μB_per_formula_unit": 0.0, "site_moments_μB": {"V": [1.2, -1.2]}, "with_spin_orbit": {"sizes_of_spin_moments_μB": {"V": 1.2}}, "without_it_on_the_same_k_points": {"sizes_of_spin_moments_μB": {"V": 1.2}}, "list_of_orders": [{"order": "the ground state's order (spins opposed in half of the V–V pairs at 2.81 Å, all of the other V–V pairs at 3.97 Å, all of the bridged V–V pairs at 3.97 Å and none of the V–V pairs at 4.19 Å)", "energy_meV_per_magnetic_atom": -113}, {"order": "spins opposed in half of the V–V pairs at 2.81 Å, none of the other V–V pairs at 3.97 Å, all of the bridged V–V pairs at 3.97 Å and all of the V–V pairs at 4.19 Å", "energy_meV_per_magnetic_atom": -48}, {"order": "spins opposed in half of the V–V pairs at 2.81 Å, all of the other V–V pairs at 3.97 Å, all of the bridged V–V pairs at 3.97 Å and all of the V–V pairs at 4.19 Å", "energy_meV_per_magnetic_atom": -34}, {"order": "parallel spins", "energy_meV_per_magnetic_atom": 0}]}, "structure": {"cell": {"a": 3.97, "c": 4.201}, "sites": [["Ta", "1a", 0, 0, 0], ["V", "2e", 0, 0.5, 0.5], ["Pt", "1c", 0.5, 0.5, 0], ["N", "1b", 0, 0, 0.5]], "relaxed_in": "r²SCAN", "starting_structure": "a calculated one from the Alexandria database"}, "ground_state": {"method": "r²SCAN", "program": "dft", "energy_above_hull_meV_per_atom": 0}, "notes_on_the_results": {"notes": ["By their coarse meshes of k-points, the list's energies can be several meV off.", "Spins are opposed in half of the V–V pairs at 2.81 Å and in all at 3.97 Å. The spins form alternating (110) layers, 2.8 Å apart. The pairs that N bridges at over 140° are V–N–V at 3.97 Å (180°), all opposed.", "This is the lowest state found from nine collinear starts. The list's distances and energies, per V, are from rougher runs with fewer k-points, on the structure relaxed from parallel spins. With the two compared states relaxed and with the full k-points, this state lies 114 meV per V below parallel spins. The list leaves out further states, from −23 up.", "In its magnetic order, a distortion strains the crystal by up to 0.6%, which is averaged out in the structure that is given."]}}